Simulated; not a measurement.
{"material": "Ta(110) on Ti₂N(101) (anti-rutile structure)", "family": "metal films on conducting carbides and nitrides", "design": {"metal": "Ta(110)", "substrate": "Ti2N(101)"}, "interface": "Ta(110) on Ti₂N(101) (anti-rutile structure)", "metal_structure": "bcc", "model": "A clean film on a clean face, at 0 K. It is strained to a common cell with at least six of its atoms to a layer, and never to a smaller one or a multiple of that, even where the two lattices match, so it usually meets the face at many different sites. The work of adhesion is the work to part them, or twice the metal's surface energy if that is less. The contact angle follows from it by the Young–Dupré equation.", "method": "r²SCAN+rVV10 with PAW at 450 eV, in the DFT code. The learned potential PET-MAD searched for the face's reconstruction and the film's placing, and DFT relaxed the lowest that it found, with the ceramic's lower half held and the film's outer layers rigid. There is no dipole correction. Each material's crystal and surface energy, and an insulator's band edges, were calculated once beforehand, and aren't among this design's timed runs.", "check_against_measurements": {"summary": "The work of adhesion was compared with published wetting, mostly read at second hand (Samsonov 1980, Xiao 1996, Nicholas 1998, Frage 2002, and others). Nearly all is of liquid drops, whose works were divided by 0.78, the median ratio of the liquids' measured tensions to the calculated surface energies. Only six pairs on these crystals were scored, too few for a verdict. Changes between Ag, Cu, Co and Ni on TiN were 0.89 J/m² off, against 1.68 for predicting none. The one change of substrate was 2.7 J/m² off, against a single doubtful angle for Co on ZrN, so the least change is supported only for a change of metal. On TiN and TiC, Ag, Cu, Co and Sn came out 0.5 to 1.2 J/m² too high. Pairs that reacted in the laboratory or were disputed were left out, though some are allowed here, such as Co on TiC. The angle was not scored, and the height is unchecked. Those six are all on the rock salt structure. Two that were found later, Cu on Mo₂C and Ag on Ti₂SnC, were missed by 0.1 and 0.2 J/m². The second was calculated to wet fully, so its value is just twice silver's surface energy. The other structures are unchecked, as are films of Sb, Bi and compounds.", "properties": {"work of adhesion": {"bar": "missed, with an error in a change of 1.30 J/m² where at most 0.45 was allowed, on 4 independent changes where 8 were needed", "least_change_taken_as_resolved": "1.5 J/m²"}}}, "work_of_adhesion_J_per_m2": 3.79, "work_to_part_J_per_m2": 3.79, "work_to_part_before_sides_relax_J_per_m2": 4.98, "work_to_part_by_PET_MAD_J_per_m2": 3.42, "given_back_as_sides_relax_J_per_m2": {"film": 1.06, "ceramic": 0.14}, "contact_angle_degrees": 71, "metal_surface_energy_J_per_m2": 2.86, "ceramic_surface_energy_mean_of_both_faces_J_per_m2": 2.99, "first_layer_above_highest_ceramic_atom_angstrom": 1.88, "first_layer_to_nearest_ceramic_atom": {"Ta–Ti": {"least_angstrom": 2.55, "mean_angstrom": 2.72, "film_atoms": 11, "film_atoms_near_the_least": 9, "near_means_within_angstrom": 0.35}, "Ta–N": {"least_angstrom": 2.21, "mean_angstrom": 2.8, "film_atoms": 11, "film_atoms_near_the_least": 6, "near_means_within_angstrom": 0.35}}, "in_the_top_angstrom_of_a_cell_of_the_bare_face": "2 Ti and 2 N", "area_angstrom2": 85.3, "film_principal_strains": [0.057, -0.0441], "angle_as_laid_between_film_shortest_in_plane_bond_and_face_shortest_repeat_degrees": 11.1, "k_mesh": [5, 2, 1], "crystals": ["Ti₂N is indexed in P42/mnm, with a = 4.925 Å, c = 3.019 Å, as DFT relaxed it. It started from the Crystallography Open Database's entry 1100031, which PET-MAD relaxed first."], "structure_relaxed_by_PET_MAD": {"cell_angstrom": [[-5.776, 0.0, 0.0], [0.0, -14.775, 0.0], [0.0, 0.0, 28.831]], "elements": ["Ti", "Ti", "Ti", "Ti", "Ti", "Ti", "N", "N", "N", "N", "N", "N", "Ti", "Ti", "Ti", "Ti", "Ti", "Ti", "Ti", "Ti", "Ti", "Ti", "Ti", "Ti", "N", "N", "N", "N", "N", "N", "Ti", "Ti", "Ti", "Ti", "Ti", "Ti", "Ti", "Ti", "Ti", "Ti", "Ti", "Ti", "N", "N", "N", "N", "N", "N", "Ti", "Ti", "Ti", "Ti", "Ti", "Ti", "Ti", "Ti", "Ti", "Ti", "Ti", "Ti", "N", "N", "N", "N", "N", "N", "Ti", "Ti", "Ti", "Ti", "Ti", "Ti", "Ta", "Ta", "Ta", "Ta", "Ta", "Ta", "Ta", "Ta", "Ta", "Ta", "Ta", "Ta", "Ta", "Ta", "Ta", "Ta", "Ta", "Ta", "Ta", "Ta", "Ta", "Ta", "Ta", "Ta", "Ta", "Ta", "Ta", "Ta", "Ta", "Ta", "Ta", "Ta", "Ta", "Ta", "Ta", "Ta", "Ta", "Ta", "Ta", "Ta", "Ta", "Ta", "Ta", "Ta"], "positions_angstrom": [[-4.244, -6.443, 5.503], [-4.244, -1.518, 5.503], [-4.244, -11.368, 5.503], [-1.361, -5.875, 5.5], [-1.361, -0.95, 5.5], [-1.361, -10.8, 5.5], [-0.214, -7.443, 5.941], [-0.214, -2.518, 5.941], [-0.214, -12.368, 5.941], [-3.103, -9.793, 5.941], [-3.103, -4.868, 5.941], [-3.103, -14.718, 5.941], [-1.957, -8.294, 6.743], [-1.957, -3.369, 6.743], [-1.957, -13.219, 6.743], [-4.846, -8.944, 6.745], [-4.846, -4.019, 6.745], [-4.846, -13.869, 6.745], [-0.134, -6.412, 7.863], [-0.134, -1.486, 7.863], [-0.134, -11.336, 7.863], [-3.022, -5.902, 7.863], [-3.022, -0.977, 7.863], [-3.022, -10.827, 7.863], [-1.834, -7.395, 8.602], [-1.834, -2.47, 8.602], [-1.834, -12.32, 8.602], [-4.722, -9.843, 8.602], [-4.722, -4.918, 8.602], [-4.722, -14.768, 8.602], [-3.486, -8.388, 9.362], [-3.486, -3.463, 9.362], [-3.486, -13.313, 9.362], [-0.598, -8.849, 9.362], [-0.598, -3.924, 9.362], [-0.598, -13.774, 9.362], [-1.732, -6.42, 10.44], [-1.752, -1.516, 10.444], [-1.711, -11.342, 10.432], [-4.623, -5.891, 10.453], [-4.628, -0.947, 10.454], [-4.605, -10.799, 10.422], [-3.385, -7.388, 11.194], [-3.438, -2.462, 11.205], [-3.41, -12.293, 11.16], [-0.481, -9.842, 11.186], [-0.531, -4.938, 11.212], [-0.559, -0.004, 11.173], [-5.079, -8.306, 11.931], [-5.178, -3.37, 11.91], [-5.175, -13.195, 11.835], [-2.175, -8.918, 11.92], [-2.28, -4.023, 11.92], [-2.302, -13.869, 11.843], [-3.25, -6.516, 13.085], [-3.306, -1.624, 13.139], [-3.202, -11.441, 13.042], [-0.378, -5.818, 13.129], [-0.519, -0.846, 13.056], [-0.266, -10.715, 13.076], [-4.949, -7.336, 13.852], [-5.151, -2.37, 13.766], [-4.986, -12.274, 13.727], [-2.012, -9.951, 13.782], [-2.181, -5.001, 13.836], [-2.284, 0.032, 13.762], [-0.856, -8.361, 14.329], [-1.096, -3.351, 14.296], [-1.09, -13.13, 14.245], [-3.711, -8.966, 14.305], [-3.986, -3.998, 14.314], [-4.146, -14.045, 14.081], [-7.782, -8.153, 16.612], [-4.841, -6.817, 16.002], [-7.958, -5.517, 16.005], [-7.423, -10.812, 15.866], [-4.804, -9.547, 16.542], [-6.16, -13.689, 16.618], [-4.152, -12.048, 15.849], [-5.253, -16.332, 15.848], [-8.577, -14.899, 16.12], [-5.374, -19.003, 16.573], [-8.366, -17.596, 16.521], [-9.188, -7.538, 18.716], [-6.438, -6.194, 18.609], [-3.728, -4.846, 18.673], [-8.641, -10.24, 18.61], [-6.032, -8.88, 18.762], [-8.016, -12.881, 18.594], [-5.468, -11.579, 18.587], [-7.336, -15.578, 18.587], [-4.684, -14.249, 18.668], [-6.887, -18.295, 18.746], [-4.244, -16.94, 18.648], [-7.476, -8.21, 21.0], [-4.851, -6.867, 21.0], [-8.001, -5.523, 21.0], [-6.951, -10.896, 21.0], [-4.326, -9.553, 21.0], [-6.426, -13.582, 21.0], [-3.8, -12.239, 21.0], [-5.901, -16.269, 21.0], [-9.052, -14.926, 21.0], [-5.376, -18.955, 21.0], [-8.527, -17.612, 21.0], [-9.052, -7.538, 23.331], [-6.426, -6.195, 23.331], [-3.8, -4.852, 23.331], [-8.526, -10.224, 23.331], [-5.901, -8.881, 23.331], [-8.001, -12.911, 23.331], [-5.376, -11.568, 23.331], [-7.476, -15.597, 23.331], [-4.851, -14.254, 23.331], [-6.951, -18.284, 23.331], [-4.326, -16.94, 23.331]]}, "structure_relaxed_by_DFT": {"cell_angstrom": [[-5.776, 0.0, 0.0], [0.0, -14.775, 0.0], [0.0, 0.0, 28.831]], "elements": ["Ti", "Ti", "Ti", "Ti", "Ti", "Ti", "N", "N", "N", "N", "N", "N", "Ti", "Ti", "Ti", "Ti", "Ti", "Ti", "Ti", "Ti", "Ti", "Ti", "Ti", "Ti", "N", "N", "N", "N", "N", "N", "Ti", "Ti", "Ti", "Ti", "Ti", "Ti", "Ti", "Ti", "Ti", "Ti", "Ti", "Ti", "N", "N", "N", "N", "N", "N", "Ti", "Ti", "Ti", "Ti", "Ti", "Ti", "Ti", "Ti", "Ti", "Ti", "Ti", "Ti", "N", "N", "N", "N", "N", "N", "Ti", "Ti", "Ti", "Ti", "Ti", "Ti", "Ta", "Ta", "Ta", "Ta", "Ta", "Ta", "Ta", "Ta", "Ta", "Ta", "Ta", "Ta", "Ta", "Ta", "Ta", "Ta", "Ta", "Ta", "Ta", "Ta", "Ta", "Ta", "Ta", "Ta", "Ta", "Ta", "Ta", "Ta", "Ta", "Ta", "Ta", "Ta", "Ta", "Ta", "Ta", "Ta", "Ta", "Ta", "Ta", "Ta", "Ta", "Ta", "Ta", "Ta"], "positions_angstrom": [[-4.244, -6.443, 5.503], [-4.244, -1.518, 5.503], [-4.244, -11.368, 5.503], [-1.361, -5.875, 5.5], [-1.361, -0.95, 5.5], [-1.361, -10.8, 5.5], [-0.214, -7.443, 5.941], [-0.214, -2.518, 5.941], [-0.214, -12.368, 5.941], [-3.103, -9.793, 5.941], [-3.103, -4.868, 5.941], [-3.103, -14.718, 5.941], [-1.957, -8.294, 6.743], [-1.957, -3.369, 6.743], [-1.957, -13.219, 6.743], [-4.846, -8.944, 6.745], [-4.846, -4.019, 6.745], [-4.846, -13.869, 6.745], [-0.134, -6.412, 7.863], [-0.134, -1.486, 7.863], [-0.134, -11.336, 7.863], [-3.022, -5.902, 7.863], [-3.022, -0.977, 7.863], [-3.022, -10.827, 7.863], [-1.834, -7.395, 8.602], [-1.834, -2.47, 8.602], [-1.834, -12.32, 8.602], [-4.722, -9.843, 8.602], [-4.722, -4.918, 8.602], [-4.722, -14.768, 8.602], [-3.486, -8.388, 9.362], [-3.486, -3.463, 9.362], [-3.486, -13.313, 9.362], [-0.598, -8.849, 9.362], [-0.598, -3.924, 9.362], [-0.598, -13.774, 9.362], [-1.738, -6.422, 10.437], [-1.762, -1.504, 10.437], [-1.728, -11.332, 10.424], [-4.632, -5.899, 10.445], [-4.639, -0.96, 10.447], [-4.618, -10.813, 10.419], [-3.393, -7.391, 11.191], [-3.433, -2.456, 11.194], [-3.411, -12.293, 11.163], [-0.49, -9.85, 11.181], [-0.532, -4.944, 11.202], [-0.555, -0.001, 11.168], [-5.081, -8.333, 11.926], [-5.156, -3.393, 11.898], [-5.147, -13.229, 11.849], [-2.182, -8.912, 11.909], [-2.262, -4.003, 11.906], [-2.265, -13.833, 11.851], [-3.272, -6.508, 13.068], [-3.322, -1.594, 13.113], [-3.241, -11.425, 13.034], [-0.404, -5.843, 13.09], [-0.514, -0.882, 13.024], [-0.308, -10.749, 13.055], [-4.968, -7.336, 13.808], [-5.139, -2.384, 13.732], [-5.005, -12.276, 13.74], [-2.033, -9.968, 13.773], [-2.174, -5.012, 13.796], [-2.241, 0.007, 13.77], [-0.866, -8.391, 14.332], [-1.056, -3.408, 14.296], [-1.056, -13.179, 14.276], [-3.72, -8.942, 14.319], [-3.956, -3.981, 14.3], [-4.086, -14.015, 14.088], [-7.821, -8.126, 16.595], [-4.842, -6.779, 15.94], [-7.955, -5.504, 15.965], [-7.453, -10.805, 15.865], [-4.868, -9.51, 16.521], [-6.106, -13.763, 16.667], [-4.212, -12.033, 15.865], [-5.203, -16.326, 15.778], [-8.618, -14.854, 16.148], [-5.381, -18.984, 16.575], [-8.375, -17.569, 16.464], [-9.207, -7.545, 18.696], [-6.425, -6.191, 18.553], [-3.722, -4.857, 18.652], [-8.654, -10.25, 18.588], [-6.05, -8.871, 18.757], [-8.035, -12.864, 18.595], [-5.513, -11.552, 18.55], [-7.355, -15.588, 18.575], [-4.665, -14.236, 18.695], [-6.921, -18.306, 18.727], [-4.288, -16.929, 18.6], [-7.49, -8.212, 20.956], [-4.865, -6.869, 20.956], [-8.015, -5.526, 20.956], [-6.965, -10.898, 20.956], [-4.34, -9.555, 20.956], [-6.44, -13.585, 20.956], [-3.814, -12.242, 20.956], [-5.915, -16.271, 20.956], [-9.066, -14.928, 20.956], [-5.39, -18.957, 20.956], [-8.541, -17.614, 20.956], [-9.066, -7.54, 23.287], [-6.44, -6.197, 23.287], [-3.814, -4.854, 23.287], [-8.541, -10.227, 23.287], [-5.915, -8.884, 23.287], [-8.015, -12.913, 23.287], [-5.39, -11.57, 23.287], [-7.49, -15.599, 23.287], [-4.865, -14.256, 23.287], [-6.965, -18.286, 23.287], [-4.34, -16.943, 23.287]]}, "run_times": ["search of a film's placings with PET-MAD (116 atoms): 82 s on 16 vCPUs (AMD EPYC).", "r²SCAN+rVV10 relaxation of a slab, 5 runs (44 to 116 atoms): 41 to 612 s each on 16 vCPUs (AMD EPYC, Intel Xeon)."]}